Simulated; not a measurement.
{"title": "First ligand exchange, on amorphous HfO₂ with 6.7 OH per nm²: ZnEt₂ binds at O–H and loses Et as C₂H₆", "sort": "first ligand exchange", "process": "Steps of this sort occur in a precursor's half-cycle of atomic layer deposition. These molecules and this surface are one of many combinations that were calculated for comparison, and need not be a working process.", "equation": "O–H* + ZnEt₂ → O–ZnEt* + C₂H₆", "notation": "A star marks what is bound to the surface. Et is ethyl.", "surface": "amorphous HfO₂ with 6.7 OH per nm²", "molecules": ["ZnEt₂, diethylzinc (DEZ)", "C₂H₆, ethane"], "series": [{"series": "on several surfaces: ZnEt₂ binds at X–H and loses Et as C₂H₆", "what_changes": "the surface", "here": "amorphous HfO₂ with 6.7 OH per nm²"}], "method": {"slab": "The slab was cut from a glass that the learned potential PET-MAD-S 1.6 quenched from the melt, and that r²SCAN+rVV10 relaxed to zero stress. Its lower part is held, and carries three split water molecules. That potential placed the water, and annealed the slab, and r²SCAN+rVV10 then chose among several forms. This is one patch of 1.2 nm² of one glass, whose sites differ from each other and from other patches'. For this record DFT relaxed all but the 49 held atoms of the slab's 105 (Hf₂₈H₁₄O₆₃), in a periodic cell of 11.05 by 10.82 Å at 92° (1.19 nm²) that is 30 Å high.", "dft": "Plane-wave PAW DFT in our DFT code, with a cutoff of 540 eV (around which the plane waves fade out), the Γ point alone, Gaussian smearing of 0.01 eV and a dipole correction. Each gas is one molecule in a box, at the same cutoff. Structures were converged on r²SCAN+rVV10's own forces, to 0.03 eV/Å unless a doubt says otherwise, by our optimiser, in which a learned potential only chooses the next point. Each energy is then a single point with a search for lower electronic states, magnetic ones included. The values in HSE06-D3(BJ), rev-vdW-DF2, RPBE and ωB97M-V are such single points on r²SCAN+rVV10's structures, and not those methods' own minima or saddles. RPBE has no dispersion term, so can put a state that dispersion binds, as it does a large adsorbed molecule, far too high.", "search": "Paths were searched with the potential PET-MAD (PET-MAD-S 1.6, learned from r²SCAN without spin), with D3(BJ) added. From 32 choices of reacting atoms it relaxed 224 poses with the bonds half made, tried to climb from 32 of them to saddles, and drove the bonds from 20 other starts, and found 50 paths, repeats included. The choices were of these sorts: at an OH bonded to one Hf, with that group's own hydrogen; at an OH bonded to two Hf, with that group's own hydrogen; at an OH bonded to one Hf, with the proton of a neighbour, an OH bonded to one Hf; at an OH bonded to one Hf, with the proton of a neighbour, an OH bonded to two Hf; at an OH bonded to two Hf, with the proton of a neighbour, an OH bonded to two Hf; at an OH bonded to two Hf, with that group's own hydrogen, from a start that also touches an OH bonded to one Hf; at an OH bonded to one Hf, with that group's own hydrogen, from a start that also touches an OH bonded to two Hf; at an OH bonded to two Hf, with that group's own hydrogen, from a start that also touches an O atom bonded to three Hf. A second learned potential made 192 further searches for saddles and relaxed 200 poses of the adsorbed gas. The path that is given began as the second potential's proposal. 10 of the lowest paths were then tried in DFT. The record gives one that runs downhill from the gas if there is one, and otherwise the lowest, preferring those without side reactions. Each saddle has a negative curvature in DFT, and was followed down on both sides. A lower path, or another reaction altogether, may exist. Any barrier between the gas and the path's start wasn't searched for in DFT.", "zero_point_terms": "They are harmonic, from the vibrations of 19 atoms at and around the reacting bonds, with all the others held. Each is for r²SCAN+rVV10's own states, and needn't suit a method whose value is between others.", "warnings": "The optimiser's points go through the program's interface for dynamics, which can warn of a trajectory's energy whenever the search jumps to an unrelated structure. A real change of electronic state at a given structure shows against its single point, and is then listed as a doubt."}, "known_errors": ["This sort of step missed our check against measurements. Against 4 measured apparent activation energies, of silanes with silica's OH and of water with Al–CH₃, with zero-point terms added, r²SCAN+rVV10 was off by 0.27 eV on average (31% of their mean size), and too low in 2. On the same structures the error was 0.26 eV (30%) in HSE06-D3(BJ), 0.28 eV (33%) in rev-vdW-DF2, 0.48 eV (56%) in RPBE. Of 5 differences over 0.3 eV between those cases, r²SCAN+rVV10 had the right sign in 3, and was off by 0.45 eV (55%) on average. One reference was measured in supercritical CO₂, and one is our slope through two measured rates. No barrier of a metal precursor, or on a nitride, was checked. As a rough test of energies, one molecule's ligand exchanges in r²SCAN+rVV10 released this share of a whole cycle's measured heat, which includes the film's condensation: 72% for Al₂O₃.", "In 97 random steps of this kind, searched with one potential, a second search with twice the tries found a path more than 0.1 eV lower, or one with no barrier, in 16, where barriers averaged 0.9 eV. Three slower ones hadn't ended, and neither search can find a mechanism that wasn't among its routes.", "On our structures, mostly of non-metals, VASP's single points repeated 133 of r²SCAN+rVV10's barriers to 0.008 eV on average (1% of their mean size), and 159 reaction energies to 0.012 eV (1%). A finer k-mesh moved such values by under 0.01 eV on average (under 1%), and by 0.17 eV at most.", "Energies are electronic ones, extrapolated to no smearing, with no zero-point, thermal or entropy terms and no spin–orbit coupling. They hold for this slab and coverage, and the slab's size wasn't varied for this case."], "reacting_bonds": {"site_and_mechanism": "at an OH bonded to two Hf, with that group's own hydrogen", "bonds_to_form": ["H99–C108", "Zn106–O72"], "bonds_to_break": ["O72–H99", "Zn106–C108"]}, "outcome": "One saddle was found on the path.", "values": [{"quantity": "barrier", "definition": "The energy of the saddle less that of the adsorbed complex. The path itself starts 0.29 eV above the latter, and no barrier between those two was calculated.", "eV": {"r²SCAN+rVV10": 0.61, "HSE06-D3(BJ)": 0.71, "rev-vdW-DF2": 0.57, "RPBE": 0.23, "ωB97M-V": 0.83}, "agreement": "The slab's 4 methods with dispersion span 0.26 eV, or 43% of r²SCAN+rVV10's value.", "zero_point_term_to_add_eV": {"r²SCAN+rVV10": -0.1}}, {"quantity": "saddle's energy from the gas", "definition": "The energy of the saddle less that of the reactants apart. It's negative where the saddle lies below the gas's level.", "eV": {"r²SCAN+rVV10": -0.45, "HSE06-D3(BJ)": -0.46, "rev-vdW-DF2": -0.18, "RPBE": 0.83, "ωB97M-V": -0.26}, "agreement": "The slab's 4 methods with dispersion agree on the sign, and span 0.28 eV, or 62% of r²SCAN+rVV10's value. RPBE, without dispersion, has the opposite sign to r²SCAN+rVV10.", "zero_point_term_to_add_eV": {"r²SCAN+rVV10": -0.08}}, {"quantity": "reverse barrier", "definition": "The energy of the saddle less that of the path's end.", "eV": {"r²SCAN+rVV10": 1.79, "HSE06-D3(BJ)": 1.82, "rev-vdW-DF2": 1.69, "RPBE": 1.64, "ωB97M-V": 1.96}, "agreement": "The slab's 4 methods with dispersion span 0.27 eV, or 15% of r²SCAN+rVV10's value.", "zero_point_term_to_add_eV": {"r²SCAN+rVV10": -0.15}}, {"quantity": "largest rise", "definition": "Each method's own largest rise from one state to a later one, between the reactants and the products, among the states that it calculated. In r²SCAN+rVV10 it's from the adsorbed complex to the saddle.", "eV": {"r²SCAN+rVV10": 0.61, "HSE06-D3(BJ)": 0.71, "rev-vdW-DF2": 0.57, "RPBE": 0.83, "ωB97M-V": 0.83}, "agreement": "The slab's 4 methods with dispersion span 0.26 eV, or 43% of r²SCAN+rVV10's value.", "zero_point_term_to_add_eV": {"r²SCAN+rVV10": -0.1}}, {"quantity": "adsorption energy", "definition": "The energy of the adsorbed complex less that of the reactants apart. It's negative where the gas binds, before it reacts. Only places near the reacting sites were searched.", "eV": {"r²SCAN+rVV10": -1.07, "HSE06-D3(BJ)": -1.16, "rev-vdW-DF2": -0.75, "RPBE": 0.6, "ωB97M-V": -1.1}, "agreement": "The slab's 4 methods with dispersion agree on the sign, and span 0.41 eV, or 38% of r²SCAN+rVV10's value. RPBE, without dispersion, has the opposite sign to r²SCAN+rVV10.", "zero_point_term_to_add_eV": {"r²SCAN+rVV10": 0.03}}, {"quantity": "reaction energy", "definition": "The energy of the products apart less that of the reactants apart. It's negative where the step releases energy. The surface after was relaxed from this path's end, and may not be in its lowest form.", "eV": {"r²SCAN+rVV10": -1.92, "HSE06-D3(BJ)": -1.97, "rev-vdW-DF2": -1.64, "RPBE": -0.95, "ωB97M-V": -1.89}, "agreement": "The slab's 4 methods with dispersion agree on the sign, and span 0.33 eV, or 17% of r²SCAN+rVV10's value. RPBE, without dispersion, has the same sign as r²SCAN+rVV10.", "zero_point_term_to_add_eV": {"r²SCAN+rVV10": 0.03}}, {"quantity": "reaction energy to the lowest product found", "definition": "The same equation's energy, to the lowest product of a separate search over sites and conformers, which a learned potential proposed and DFT relaxed. No path to that product was calculated. This case's series take this value. Its route or site, before it relaxed: at an OH bonded to two Hf, with that group's own hydrogen. In it O72 is bonded to Zn106, Hf74 and Hf55; Zn106 is bonded to C108, O72 and O103.", "eV": {"r²SCAN+rVV10": -2.03, "HSE06-D3(BJ)": -2.07, "rev-vdW-DF2": -1.72, "RPBE": -0.94, "ωB97M-V": -2.01}, "agreement": "The slab's 4 methods with dispersion agree on the sign, and span 0.35 eV, or 17% of r²SCAN+rVV10's value. RPBE, without dispersion, has the same sign as r²SCAN+rVV10."}, {"quantity": "reaction energy before anything leaves", "definition": "The energy of the path's end less that of the reactants apart.", "eV": {"r²SCAN+rVV10": -2.24, "HSE06-D3(BJ)": -2.28, "rev-vdW-DF2": -1.87, "RPBE": -0.81, "ωB97M-V": -2.22}, "agreement": "The slab's 4 methods with dispersion agree on the sign, and span 0.41 eV, or 18% of r²SCAN+rVV10's value. RPBE, without dispersion, has the same sign as r²SCAN+rVV10.", "zero_point_term_to_add_eV": {"r²SCAN+rVV10": 0.08}}, {"quantity": "desorption energy of what leaves", "definition": "The energy of the products apart less that of the path's end. It includes the surface's relaxation afterwards, and no barrier to it was searched for.", "eV": {"r²SCAN+rVV10": 0.31, "HSE06-D3(BJ)": 0.31, "rev-vdW-DF2": 0.23, "RPBE": -0.14, "ωB97M-V": 0.34}, "agreement": "The slab's 4 methods with dispersion agree on the sign, and span 0.11 eV, or 35% of r²SCAN+rVV10's value. RPBE, without dispersion, has the opposite sign to r²SCAN+rVV10.", "zero_point_term_to_add_eV": {"r²SCAN+rVV10": -0.05}}], "rate_constants": {"about": "log₁₀ of rates in s⁻¹ over one saddle at one site, by harmonic transition-state theory. Each takes its method's energies, and r²SCAN+rVV10's quantum vibrations of the atoms that the zero-point terms cover, with those under 50 cm⁻¹ raised to that. The spread is that of the methods with dispersion. It isn't the whole error, since tunnelling, other paths, anharmonic motion and the other atoms' entropy are left out. None is given where a barrier is too low for the theory, or from a molecule that the method binds by under 3kT. They haven't been checked against measurements, and aren't rates of growth or etching.", "tables": [{"of": "From the gas over the saddle. It's for a free site and an ideal gas at 1 Torr, and holds while adsorbed molecules mostly desorb again. None is given where they would mostly fill the site.", "rates": [{"celsius": 100, "log10_per_second": {"r²SCAN+rVV10": null, "HSE06-D3(BJ)": null, "rev-vdW-DF2": 2.9, "RPBE": -10.7, "ωB97M-V": null}}, {"celsius": 200, "log10_per_second": {"r²SCAN+rVV10": null, "HSE06-D3(BJ)": null, "rev-vdW-DF2": 2.2, "RPBE": -8.5, "ωB97M-V": 3.1}}, {"celsius": 300, "log10_per_second": {"r²SCAN+rVV10": 4.2, "HSE06-D3(BJ)": 4.3, "rev-vdW-DF2": 1.8, "RPBE": -7.0, "ωB97M-V": 2.6}, "spread_in_decades": 2.5}, {"celsius": 400, "log10_per_second": {"r²SCAN+rVV10": 3.6, "HSE06-D3(BJ)": 3.6, "rev-vdW-DF2": 1.6, "RPBE": -6.0, "ωB97M-V": 2.2}, "spread_in_decades": 2.0}]}, {"of": "From the adsorbed complex over the saddle. The molecule can desorb instead, so this doesn't rank gases by how readily they react.", "rates": [{"celsius": 100, "log10_per_second": {"r²SCAN+rVV10": 5.6, "HSE06-D3(BJ)": 4.3, "rev-vdW-DF2": 6.2, "RPBE": null, "ωB97M-V": 2.7}, "spread_in_decades": 3.5}, {"celsius": 200, "log10_per_second": {"r²SCAN+rVV10": 7.1, "HSE06-D3(BJ)": 6.1, "rev-vdW-DF2": 7.5, "RPBE": null, "ωB97M-V": 4.8}, "spread_in_decades": 2.7}, {"celsius": 300, "log10_per_second": {"r²SCAN+rVV10": 8.1, "HSE06-D3(BJ)": 7.2, "rev-vdW-DF2": 8.4, "RPBE": null, "ωB97M-V": 6.1}, "spread_in_decades": 2.3}, {"celsius": 400, "log10_per_second": {"r²SCAN+rVV10": 8.7, "HSE06-D3(BJ)": 8.0, "rev-vdW-DF2": 9.0, "RPBE": null, "ωB97M-V": 7.1}, "spread_in_decades": 1.9}]}, {"of": "Backwards from the path's end over the saddle. The molecule can desorb instead, so this doesn't rank gases by how readily they react.", "rates": [{"celsius": 100, "log10_per_second": {"r²SCAN+rVV10": -9.8, "HSE06-D3(BJ)": -10.3, "rev-vdW-DF2": -8.6, "RPBE": null, "ωB97M-V": -12.1}, "spread_in_decades": 3.5}, {"celsius": 200, "log10_per_second": {"r²SCAN+rVV10": -5.2, "HSE06-D3(BJ)": -5.6, "rev-vdW-DF2": -4.2, "RPBE": null, "ωB97M-V": -7.0}, "spread_in_decades": 2.8}, {"celsius": 300, "log10_per_second": {"r²SCAN+rVV10": -2.1, "HSE06-D3(BJ)": -2.5, "rev-vdW-DF2": -1.3, "RPBE": null, "ωB97M-V": -3.6}, "spread_in_decades": 2.3}, {"celsius": 400, "log10_per_second": {"r²SCAN+rVV10": 0.0, "HSE06-D3(BJ)": -0.3, "rev-vdW-DF2": 0.7, "RPBE": null, "ωB97M-V": -1.3}, "spread_in_decades": 2.0}]}]}, "states": {"about": "All of these are r²SCAN+rVV10's, unless a key names another method. An atom's number is its place in the cell, and a bonded neighbour is any atom within about 1.3 times the sum of the covalent radii, which at a saddle can be a mere contact. Energies count from the surface before the step, with any arriving gas far away. An imaginary wavenumber is from DFT's curvature along a direction that the optimiser's model gave, so its size is a lower limit. Stiff vibrations are the harmonic ones above 1300 cm⁻¹, of the atoms around the reacting bonds alone. A slab's gap and edges are those of the whole thin slab at its k-points, surface states and underside included, so they aren't the material's own. Where a molecule has no bound empty level, its LUMO is a state of its box. The dipole is the whole cell's, and is positive where its positive end is on top.", "in_order": [{"state": "the surface before the step", "is": "a minimum", "lengths_Å": {"O72–H99": 0.96}, "stiff_vibrations_per_cm": [3883], "bonded_neighbours_Å": {"O72": "H99 0.96, Hf74 2.13, Hf55 2.21", "H99": "O72 0.96"}, "bader_charges_e": {"O72": -1.31, "H99": 0.59}, "gap_eV": {"r²SCAN+rVV10": 4.29, "HSE06-D3(BJ)": 5.31}, "band_edges_from_the_vacuum_eV": {"r²SCAN+rVV10": {"highest_filled": -5.69, "lowest_empty": -1.4}, "HSE06-D3(BJ)": {"highest_filled": -6.39, "lowest_empty": -1.07}}, "dipole_e_Å": 0.45}, {"state": "the arriving gas", "is": "a molecule of ZnC₄H₁₀", "lengths_Å": {"Zn106–C108": 1.93}, "bonded_neighbours_Å": {"Zn106": "C115 1.93, C108 1.93", "C108": "H113 1.10, H112 1.10, C107 1.53, Zn106 1.93"}, "bader_charges_e": {"Zn106": 0.78, "C108": -0.31}, "homo_lumo_gap_eV": {"r²SCAN+rVV10": 5.15, "HSE06-D3(BJ)": 5.59}}, {"state": "the adsorbed complex", "is": "a minimum off the path, the lowest that was found with the gas whole, which may lie at another site", "energy_eV": -1.07, "lengths_Å": {"Zn106–C108": 1.98, "Zn106–Hf71": 3.29, "Zn106–O100": 2.4}, "bonded_neighbours_Å": {"Hf71": "O100 2.01, O80 2.06, O56 2.08, O70 2.10, O61 2.17, O67 2.17, Zn106 3.29", "O100": "H101 0.98, Hf71 2.01", "Zn106": "C115 1.95, C108 1.98, Hf71 3.29", "C108": "H113 1.09, H112 1.10, C107 1.53, Zn106 1.98"}, "bader_charges_e": {"Hf71": 2.71, "O100": -1.29, "Zn106": 0.85, "C108": -0.31, "sum over the atoms from the gas": -0.04}, "gap_eV": {"r²SCAN+rVV10": 3.51, "HSE06-D3(BJ)": 4.4}, "dipole_e_Å": 0.22, "other_bonds_since_the_reactants": "Hf71–Zn106 formed"}, {"state": "the path's start", "is": "a minimum", "energy_eV": -0.78, "lengths_Å": {"H99–C108": 2.16, "Zn106–O72": 2.98, "O72–H99": 0.97, "Zn106–C108": 1.98}, "other_bonds_since_the_reactants": "O103–Zn106 formed"}, {"state": "the saddle", "is": "a saddle", "energy_eV": -0.45, "lengths_Å": {"H99–C108": 1.46, "Zn106–O72": 2.64, "O72–H99": 1.21, "Zn106–C108": 2.11}, "angles_deg": {"O72–H99–C108": 170, "Zn106–C108–H99": 62, "H99–O72–Zn106": 42, "C108–Zn106–O72": 67}, "imaginary_wavenumber_per_cm": 1027, "bonded_neighbours_Å": {"O72": "H99 1.21, Hf74 2.06, Hf55 2.11", "H99": "O72 1.21, Zn106 1.92", "Zn106": "H99 1.92, C115 1.94, C108 2.11, O103 2.02", "C108": "H113 1.10, H112 1.10, C107 1.53, Zn106 2.11"}, "bader_charges_e": {"O72": -1.32, "H99": 0.46, "Zn106": 0.97, "C108": -0.38}, "gap_eV": {"r²SCAN+rVV10": 3.95, "HSE06-D3(BJ)": 4.82}, "dipole_e_Å": 0.27, "other_bonds_since_the_reactants": "O103–Zn106 formed"}, {"state": "the path's end", "is": "a minimum", "energy_eV": -2.24, "lengths_Å": {"H99–C108": 1.1, "Zn106–O72": 1.91, "O72–H99": 3.5, "Zn106–C108": 3.68}, "bonded_neighbours_Å": {"O72": "Zn106 1.91, Hf74 2.03, Hf55 2.13", "H99": "C108 1.10", "Zn106": "O72 1.91, O103 2.02, C115 1.93", "C108": "H112 1.09, H113 1.09, H99 1.10, C107 1.52"}, "bader_charges_e": {"O72": -1.34, "H99": -0.03, "Zn106": 1.04, "C108": 0.03}, "gap_eV": {"r²SCAN+rVV10": 4.29, "HSE06-D3(BJ)": 5.25}, "dipole_e_Å": 0.35, "other_bonds_since_the_reactants": "O103–Zn106 formed"}, {"state": "the surface after the step", "is": "a minimum", "lengths_Å": {"Zn106–O72": 1.97}, "bonded_neighbours_Å": {"O72": "Zn106 1.97, Hf74 2.02, Hf55 2.09", "Zn106": "C115 1.94, O72 1.97, O103 1.99"}, "bader_charges_e": {"O72": -1.33, "Zn106": 1.03}, "gap_eV": {"r²SCAN+rVV10": 4.3, "HSE06-D3(BJ)": 5.28}, "band_edges_from_the_vacuum_eV": {"r²SCAN+rVV10": {"highest_filled": -5.87, "lowest_empty": -1.57}, "HSE06-D3(BJ)": {"highest_filled": -6.51, "lowest_empty": -1.23}}, "dipole_e_Å": 0.37, "other_bonds_since_the_reactants": "O103–Zn106 formed"}, {"state": "the leaving gas", "is": "a molecule of C₂H₆", "lengths_Å": {"H99–C108": 1.09}, "bonded_neighbours_Å": {"H99": "C108 1.09", "C108": "H99 1.09, H113 1.09, H112 1.09, C107 1.52"}, "bader_charges_e": {"H99": -0.02, "C108": 0.06}, "homo_lumo_gap_eV": {"r²SCAN+rVV10": 8.37, "HSE06-D3(BJ)": 8.77}}]}, "structures": {"about": "Positions in Å of the reacting groups and the atoms that hold them, with the vacuum along +z. The slab is periodic in its plane, so two bonded atoms may be printed a cell apart. The minima and saddles are r²SCAN+rVV10's.", "the path's start": "Hf55 4.21 4.83 16.85; O72 5.09 2.94 17.46; Hf74 4.87 1.43 15.99; H99 5.88 3.02 18.04; O103 5.18 5.63 18.42; Zn106 5.84 4.28 20.02; C107 8.23 4.07 18.12; C108 7.53 3.48 19.35; H109 9.21 3.61 17.94; H110 7.65 3.93 17.20; H111 8.39 5.14 18.22; H112 8.19 3.57 20.22; H113 7.43 2.39 19.23; C114 2.98 4.37 20.52; C115 4.33 4.49 21.23; H116 2.85 3.39 20.05; H117 2.12 4.50 21.20; H118 2.87 5.12 19.73; H119 4.40 5.48 21.71; H120 4.38 3.76 22.05", "the saddle": "Hf55 4.22 4.73 16.77; O72 5.07 2.92 17.47; Hf74 4.89 1.45 16.04; H99 5.97 3.04 18.26; O103 5.16 5.54 18.43; Zn106 5.50 4.09 19.80; C107 8.13 3.64 17.96; C108 7.20 3.09 19.04; H109 9.17 3.33 18.10; H110 7.81 3.32 16.96; H111 8.12 4.74 17.95; H112 7.57 3.42 20.03; H113 7.27 2.00 19.11; C114 2.81 4.45 20.78; C115 4.22 4.09 21.27; H116 2.43 3.71 20.07; H117 2.09 4.52 21.60; H118 2.80 5.42 20.27; H119 4.55 4.81 22.02; H120 4.21 3.11 21.76", "the path's end": "Hf55 4.21 4.67 16.72; O72 5.07 2.89 17.50; Hf74 4.92 1.43 16.09; H99 8.42 2.08 16.85; O103 5.18 5.39 18.41; Zn106 6.08 3.66 18.94; C107 10.34 2.33 17.81; C108 8.95 1.71 17.73; H109 10.83 2.09 18.76; H110 10.98 1.95 17.02; H111 10.29 3.42 17.73; H112 8.33 1.96 18.59; H113 9.03 0.62 17.69; C114 6.84 4.36 21.63; C115 7.27 3.48 20.45; H116 5.86 4.07 22.02; H117 7.55 4.30 22.46; H118 6.77 5.41 21.34; H119 8.28 3.77 20.12; H120 7.34 2.44 20.76"}, "run_times": ["search for the step's paths with the learned potential PET-MAD and D3(BJ) (120 atoms): 4,770 s on 16 vCPUs (AMD EPYC).", "first guesses at the step's saddles with the learned potential PET-MAD and D3(BJ) (120 atoms): 495 s on 16 vCPUs (AMD EPYC).", "searches for saddles and their ends with a learned potential, and not DFT, 3 runs (120 atoms): 42 to 168 s each on one shared H100.", "turning groups about their bonds, with no energies: 3 s on 4 vCPUs (AMD EPYC).", "relaxations with a learned potential, and not DFT, 2 runs (112 to 120 atoms): 22 to 30 s each on one shared H100.", "checks of the proposed structures with the learned potential PET-MAD and D3(BJ), 2 runs (120 atoms): 64 to 232 s each on 8 vCPUs (AMD EPYC, Intel Xeon).", "r²SCAN+rVV10 relaxation in our DFT code, with the learned potential PET-MAD choosing the steps, 11 runs (105 to 120 atoms): 46 to 302 s each on 16 vCPUs (AMD EPYC, Intel Xeon).", "r²SCAN+rVV10 single point in our DFT code, with a search for lower electronic states, 14 runs (105 to 120 atoms): 98 to 430 s each on 16 vCPUs (AMD EPYC, AMD EPYC 9755, Intel Xeon).", "r²SCAN+rVV10 relaxation of a molecule in our DFT code, with the learned potential PET-MAD choosing the steps, 3 runs (8 to 15 atoms): 30 to 44 s each on 8 vCPUs (AMD EPYC, Intel Xeon).", "r²SCAN+rVV10 single point of a molecule in our DFT code, with a search for lower electronic states, 3 runs (8 to 15 atoms): 28 to 37 s each on 8 vCPUs (AMD EPYC, AMD EPYC 9755, Intel Xeon).", "r²SCAN+rVV10 search for saddles and their ends in our DFT code, with the learned potential PET-MAD choosing the steps (120 atoms): 3,103 s on 16 vCPUs (Intel Xeon).", "search for the lowest product with the learned potential PET-MAD and D3(BJ) (120 atoms): 781 s on 16 vCPUs (AMD EPYC).", "rev-vdW-DF2 single point in our DFT code, with a search for lower electronic states, 2 runs (105 to 112 atoms): 75 to 113 s each on 16 vCPUs (Intel Xeon).", "RPBE single point in our DFT code, with a search for lower electronic states, 2 runs (105 to 112 atoms): 57 to 82 s each on 16 vCPUs (Intel Xeon).", "HSE06-D3(BJ) single point in our DFT code, with a search for lower electronic states (112 atoms): 32 s on one H100.", "ωB97M-V single point in our DFT code, with a search for lower electronic states (112 atoms): 40 s on one H100.", "rev-vdW-DF2 single point of a molecule in our DFT code, with a search for lower electronic states, 2 runs (8 to 15 atoms): 20 to 21 s each on 8 vCPUs (AMD EPYC).", "RPBE single point of a molecule in our DFT code, with a search for lower electronic states, 2 runs (8 to 15 atoms): 12 to 14 s each on 8 vCPUs (AMD EPYC).", "HSE06-D3(BJ) single point of a molecule in our DFT code, with a search for lower electronic states, 2 runs (8 to 15 atoms): 25 to 31 s each on 8 vCPUs (AMD EPYC).", "ωB97M-V single point of a molecule in our DFT code, with a search for lower electronic states, 2 runs (8 to 15 atoms): 59 to 85 s each on 8 vCPUs (AMD EPYC).", "HSE06-D3(BJ) single point in our DFT code, with a search for lower electronic states (105 atoms): 16 s on one H200.", "ωB97M-V single point in our DFT code, with a search for lower electronic states (105 atoms): 39 s on one H200.", "rev-vdW-DF2 single points on 4 structures in our DFT code, with a search for lower electronic states (120 atoms): 192 s on 16 vCPUs (AMD EPYC).", "RPBE single points on 4 structures in our DFT code, with a search for lower electronic states (120 atoms): 214 s on 16 vCPUs (AMD EPYC).", "HSE06-D3(BJ) single points on 4 structures in our DFT code, with a search for lower electronic states (120 atoms): 122 s on one H100.", "ωB97M-V single points on 4 structures in our DFT code, with a search for lower electronic states (120 atoms): 183 s on one H100.", "r²SCAN+rVV10 force constants by finite differences in our DFT code, 5 runs (105 to 120 atoms): 319 to 3,496 s each on 16 vCPUs (AMD EPYC, Intel Xeon).", "r²SCAN+rVV10 force constants by finite differences in our DFT code, 2 runs (8 to 15 atoms): 158 to 469 s each on 8 vCPUs (AMD EPYC)."]}